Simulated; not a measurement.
{"property": "how strain changes a point defect's energies", "host": "zinc-blende ZnSe", "formula": "ZnSe", "defect": "Al on a site of Zn paired with Li on a site of Zn", "symbol": "Al_Zn–Li_Zn", "method": "Plane-wave PAW DFT, in a supercell of 256 sites with one k-point away from Γ, Gaussian smearing of 0.01 eV and no symmetry, at 0 K and without vibrations, dispersion or spin–orbit coupling. Each charge starts from its own lowest site, structure and spin, which a search of many sites, rebonded shapes and random moves had found in r²SCAN and HSE06, without strain and with an older build. HSE06 relaxed the atoms to 0.005 eV/Å without strain, and to 0.01 at each strain of the series. DD-r²SCAN and r²SCAN each moved the atoms again, without strain. Each method has its own lattice and elastic constants, and its cutoff's middle is 390 eV in HSE06, 450 eV in DD-r²SCAN and 450 eV in r²SCAN. DD-r²SCAN is a dielectric-dependent global hybrid on r²SCAN, whose 15.6% of exact exchange is the inverse of r²SCAN's optical permittivity. G₀W₀ gives only the slope of the host's gap, on r²SCAN's orbitals and lattice and among 6×6×6 k-points. Each relaxed cell was searched for lower electronic states. A strained one starts from the unstrained structure and magnetic order, so another form may come lower under strain. Dipoles come from the stress less the perfect supercell's, averaged over the defect's own symmetry.", "known_error": "Against measurements, and as a share of their mean size, HSE06 missed the volumes of 12 dopants in Si, Ge, GaAs and diamond by 20% on average, the pressure shifts of 16 levels in Si, Ge, GaAs and InP by 19%, and the traceless dipoles of 6 defects in Si and diamond by 26%, with every clear sign right. Most of those levels' shifts are largely the band's own. No other host was checked, and so no oxide or nitride.", "definitions": "Strain and stress are positive in tension. The conventional cell's a lies along x and its b in the plane of x and y, and tensors are listed as xx, yy, zz, yz, xz and xy. The elastic dipole is minus the formation energy's slope in the strain, with the atoms' chemical potentials fixed. The relaxation volume is that energy's slope in the pressure, where 1 Å³ is 6.24 meV/GPa. It's the crystal's change of volume at a fixed number of sites. An atom's listed neighbours are only its nearest, and may leave out bonds that are over about a tenth longer. Under biaxial strain the crystal is a film on the named plane with a free face, and under uniaxial stress a bar along the named direction with free sides, both by linear elasticity. Slopes are for the printed orientation under each equivalent plane or direction. The series takes at each sign the one that lowers the energy most, as if the defect could turn.", "notes": [], "host_crystal": {"space_group": "F-43m", "a_b_c_Å": {"HSE06": [5.701, 5.701, 5.701], "DD-r²SCAN": [5.664, 5.664, 5.664], "r²SCAN": [5.667, 5.667, 5.667]}, "volume_per_atom_Å3": {"HSE06": 23.16, "DD-r²SCAN": 22.71, "r²SCAN": 22.74}, "bulk_modulus_GPa": {"HSE06": 62, "DD-r²SCAN": 67, "r²SCAN": 65}, "elastic_constants_in_HSE06_GPa": {"C11": 87, "C12": 50, "C44": 40}, "band_gap_eV": {"HSE06": 2.34, "DD-r²SCAN": 2.82, "r²SCAN": 1.88}, "gap_under_pressure_meV_per_GPa": {"HSE06": 72.1, "DD-r²SCAN": 69.9, "r²SCAN": 65.6, "G₀W₀": 77.5}}, "states": [{"charge": 0, "net_spin_μB": 0, "structure_in_HSE06": {"point_group_within_0.04_Å": "m", "in_words": "One Al has 4 Se at 2.38 to 2.43 Å, and lies on a site of Zn, which in the perfect crystal has 4 neighbours at a mean 2.47 Å. One Li has 4 Se at 2.47 to 2.54 Å, and lies on a site of Zn, which in the perfect crystal has 4 neighbours at a mean 2.47 Å.", "nearest_atoms_Å": ["Al -1.43 -0.02 1.43", "Li 1.43 0.02 -1.43", "Se -0.06 -1.40 0.06", "Se -0.03 1.40 2.81", "Se -2.81 1.40 0.03", "Se -2.84 -1.39 2.84", "Se 2.85 -1.42 -2.85", "Se 0.00 1.43 -2.87", "Se 2.87 1.43 0.00"]}, "Bader_charges_and_volumes_in_HSE06": "Al +2.22 e and 6.4 Å³; Li +0.87 e and 3.6 Å³; the perfect host's Se -0.86 e and 31.6 Å³; the perfect host's Zn +0.86 e and 14.7 Å³", "elastic_dipole_eV": {"HSE06": [0.1, -0.2, 0.1, 0.0, -0.2, 0.0], "DD-r²SCAN": [0.5, 0.2, 0.5, 0.0, -0.2, 0.0], "r²SCAN": [0.6, 0.4, 0.6, 0.0, -0.2, 0.0]}, "relaxation_volume_Å3": {"HSE06": 0.0, "DD-r²SCAN": 0.9, "r²SCAN": 1.3}, "slopes_of_the_formation_energy": {"meV_per_%_of_biaxial_strain": {"(0 0 1), (1 0 0)": {"HSE06": 2, "DD-r²SCAN": -1, "r²SCAN": -3}, "(0 1 0)": {"HSE06": -4, "DD-r²SCAN": -7, "r²SCAN": -8}}, "meV_per_%_of_strain_under_uniaxial_stress": {"[1 1 0], [1 -1 0], [0 1 1], [0 1 -1]": {"HSE06": 1, "DD-r²SCAN": -1, "r²SCAN": -1}, "[1 0 -1]": {"HSE06": -4, "DD-r²SCAN": -5, "r²SCAN": -6}, "[1 0 1]": {"HSE06": 0, "DD-r²SCAN": -2, "r²SCAN": -2}}}}], "agreement_of_the_methods": "Each of the defect's volumes and slopes has 3 methods. Of the 2 that aren't close to zero, they agree on every sign, and their range is a median 73% of the largest size. ", "series_in_HSE06": {"hydrostatic_pressure": {"volume_change_%": [-1.5, 0.0, 1.5], "pressure_GPa": [0.97, 0.0, -0.9], "band_gap_eV": [2.405, 2.338, 2.271], "charge_0": {"change_in_formation_energy_meV": [-2, 0, -2], "mean_distance_from_Al_to_its_4_nearest_Se_Å": [2.404, 2.413, 2.422], "mean_distance_from_Li_to_its_4_nearest_Se_Å": [2.467, 2.489, 2.512]}}, "biaxial_strain_on_(0 0 1)_unless_another_is_named": {"strain_%": [-2.0, -1.0, 0.0, 1.0, 2.0], "stress_GPa": [-1.68, -0.82, 0.0, 0.77, 1.49], "volume_change_per_unit_strain": 0.85, "band_gap_eV": [2.349, 2.346, 2.338, 2.247, 2.16], "charge_0": {"plane": ["(0 0 1)", "(0 0 1)", null, "(0 1 0)", "(0 1 0)"], "change_in_formation_energy_meV": [-12, -4, 0, -6, -16], "mean_distance_from_Al_to_its_4_nearest_Se_Å": [2.403, 2.408, 2.413, 2.418, 2.422], "mean_distance_from_Li_to_its_4_nearest_Se_Å": [2.465, 2.477, 2.489, 2.503, 2.518]}}, "uniaxial_stress_along_[1 1 0]_unless_another_is_named": {"strain_%": [-1.0, 0.0, 1.0], "stress_GPa": [-0.81, 0.0, 0.78], "volume_change_per_unit_strain": 0.43, "band_gap_eV": [2.31, 2.338, 2.292], "charge_0": {"direction": ["[1 1 0]", null, "[1 0 -1]"], "change_in_formation_energy_meV": [-2, 0, -5], "mean_distance_from_Al_to_its_4_nearest_Se_Å": [2.41, 2.413, 2.415], "mean_distance_from_Li_to_its_4_nearest_Se_Å": [2.483, 2.489, 2.497]}}}, "run_times": ["HSE06 relaxation and search for lower states of the perfect supercell, in the DFT code (256 atoms): 89 s on one H100.", "HSE06 relaxation and search for lower states, in the DFT code (256 atoms): 116 s on one H100.", "HSE06 relaxations and searches for lower states under strain of the perfect supercell, in the DFT code, 5 runs (256 atoms): 170 to 333 s each on one H100.", "HSE06 relaxations and searches for lower states under strain, in the DFT code (256 atoms): 722 s on one H100.", "DD-r²SCAN relaxation and search for lower states of the perfect supercell, in the DFT code (256 atoms): 132 s on one H100.", "DD-r²SCAN relaxation and search for lower states, in the DFT code (256 atoms): 140 s on one H100.", "r²SCAN relaxation and search for lower states of the perfect supercell, in the DFT code (256 atoms): 343 s on 32 vCPUs (Intel Xeon).", "r²SCAN relaxation and search for lower states, in the DFT code (256 atoms): 729 s on 32 vCPUs (AMD EPYC 9755)."]}